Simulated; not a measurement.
{"formula": "Hf2ZrSe6", "space_group": "C2/m", "property": "band gap", "method": {"name": "HSE06, without phonons or spin–orbit coupling, but for the values that name the coupling", "program": "dft"}, "notes": ["The change that spin–orbit coupling makes to the gap is from HSE06 made self-consistent with it.", "In our tests on 16 gaps under 4 eV, HSE06 with the coupling was 0.2 eV narrower than measured on average, and it can be 1 eV narrower in an ionic crystal.", "Coordinates of k are in the reciprocal axes of the conventional cell."], "structure": {"cell": {"a": 16.725, "b": 3.766, "c": 7.701, "beta": 105.07}, "sites": [["Hf", "4i", 0.333, 0, 0.6664], ["Zr", "2a", 0, 0, 0], ["Se", "4i", 0.1667, 0, 0.0876], ["Se", "4i", 0.1678, 0, 0.5801], ["Se", "4i", 0.4981, 0, 0.7498]], "relaxed_in": "r²SCAN+rVV10", "starting_structure": "a calculated one from the Alexandria database"}, "values": {"band_gap_eV": 0.95, "gap_type": "indirect", "valence_top_at": "Γ", "conduction_bottom_at": "zone-boundary point k = (1, 0, 0)", "least_direct_gap_eV": 1.09, "least_direct_gap_at": "Γ", "band_gap_with_spin_orbit_eV": 0.77, "least_direct_gap_with_spin_orbit_eV": 0.9}, "ground_state": {"method": "r²SCAN+rVV10", "program": "dft", "energy_above_hull_meV_per_atom": 9, "band_gap_eV": 0.61, "band_gap_with_spin_orbit_eV": 0.44, "magnetic_order": "none"}, "notes_on_the_results": {"on_the_method": {"known_error": "In our tests on 27 semiconductors to which it gave under 1 eV, HSE06 missed the measured gap by 0.2 eV on average."}}, "run_times": {"this_property": ["HSE06 single point with band energies, 2 runs (9 atoms): 18 s (25 k-points, bands at 1 k-point) and 35 s (80 k-points, bands at 5 k-points) on 16 vCPUs (AMD EPYC).", "HSE06+SOC single point with band energies (9 atoms, 25 k-points, bands at 1 k-point): 64 s on 32 vCPUs (AMD EPYC).", "Together these used 48 vCPU-minutes."]}}